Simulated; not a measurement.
{"material": "Re(0001) on TaC(110) (rock salt structure)", "family": "metal films on conducting carbides and nitrides", "design": {"metal": "Re(0001)", "substrate": "TaC(110)"}, "interface": "Re(0001) on TaC(110) (rock salt structure)", "metal_structure": "hcp", "model": "A clean film on a clean face, at 0 K. It is strained to a common cell with at least six of its atoms to a layer, and never to a smaller one or a multiple of that, even where the two lattices match, so it usually meets the face at many different sites. The work of adhesion is the work to part them, or twice the metal's surface energy if that is less. The contact angle follows from it by the Young–Dupré equation.", "method": "r²SCAN+rVV10 with PAW at 450 eV, in the DFT code. The learned potential PET-MAD searched for the face's reconstruction and the film's placing, and DFT relaxed the lowest that it found, with the ceramic's lower half held and the film's outer layers rigid. There is no dipole correction. Each material's crystal and surface energy, and an insulator's band edges, were calculated once beforehand, and aren't among this design's timed runs.", "check_against_measurements": {"summary": "The work of adhesion was compared with published wetting, mostly read at second hand (Samsonov 1980, Xiao 1996, Nicholas 1998, Frage 2002, and others). Nearly all is of liquid drops, whose works were divided by 0.78, the median ratio of the liquids' measured tensions to the calculated surface energies. Only six pairs on these crystals were scored, too few for a verdict. Changes between Ag, Cu, Co and Ni on TiN were 0.89 J/m² off, against 1.68 for predicting none. The one change of substrate was 2.7 J/m² off, against a single doubtful angle for Co on ZrN, so the least change is supported only for a change of metal. On TiN and TiC, Ag, Cu, Co and Sn came out 0.5 to 1.2 J/m² too high. Pairs that reacted in the laboratory or were disputed were left out, though some are allowed here, such as Co on TiC. The angle was not scored, and the height is unchecked. Those six are all on the rock salt structure. Two that were found later, Cu on Mo₂C and Ag on Ti₂SnC, were missed by 0.1 and 0.2 J/m². The second was calculated to wet fully, so its value is just twice silver's surface energy. The other structures are unchecked, as are films of Sb, Bi and compounds.", "properties": {"work of adhesion": {"bar": "missed, with an error in a change of 1.30 J/m² where at most 0.45 was allowed, on 4 independent changes where 8 were needed", "least_change_taken_as_resolved": "1.5 J/m²"}}}, "known_limit": "The work to part is the strained film's, while the metal's surface energy is the unstrained one. The contact angle, the cap on the work of adhesion and any interface energy therefore mix the two, and may be biased where the strain changes the film's area by over 5%, as it does in this cell. The size of that bias wasn't calculated.", "work_of_adhesion_J_per_m2": 5.8, "work_to_part_J_per_m2": 5.8, "work_to_part_before_sides_relax_J_per_m2": 7.21, "work_to_part_by_PET_MAD_J_per_m2": 5.52, "given_back_as_sides_relax_J_per_m2": {"film": 1.11, "ceramic": 0.3}, "contact_angle_degrees": 36, "metal_surface_energy_J_per_m2": 3.21, "ceramic_surface_energy_mean_of_both_faces_J_per_m2": 3.75, "first_layer_above_highest_ceramic_atom_angstrom": 2.07, "first_layer_to_nearest_ceramic_atom": {"Re–C": {"least_angstrom": 1.97, "mean_angstrom": 2.78, "film_atoms": 14, "film_atoms_near_the_least": 7, "near_means_within_angstrom": 0.35}, "Re–Ta": {"least_angstrom": 2.65, "mean_angstrom": 2.89, "film_atoms": 14, "film_atoms_near_the_least": 11, "near_means_within_angstrom": 0.35}}, "in_the_top_angstrom_of_a_cell_of_the_bare_face": "1 C and 1 Ta", "area_angstrom2": 84.2, "film_principal_strains": [-0.0192, -0.0657], "angle_as_laid_between_film_shortest_in_plane_bond_and_face_shortest_repeat_degrees": 0.0, "k_mesh": [6, 2, 1], "structure_relaxed_by_PET_MAD": {"cell_angstrom": [[0.0, 4.454, 0.0], [-18.898, 0.0, 0.0], [0.0, 0.0, 28.088]], "elements": ["C", "C", "C", "C", "C", "C", "Ta", "Ta", "Ta", "Ta", "Ta", "Ta", "C", "C", "C", "C", "C", "C", "Ta", "Ta", "Ta", "Ta", "Ta", "Ta", "C", "C", "C", "C", "C", "C", "Ta", "Ta", "Ta", "Ta", "Ta", "Ta", "C", "C", "C", "C", "C", "C", "Ta", "Ta", "Ta", "Ta", "Ta", "Ta", "C", "C", "C", "C", "C", "C", "Ta", "Ta", "Ta", "Ta", "Ta", "Ta", "C", "C", "C", "C", "C", "C", "Ta", "Ta", "Ta", "Ta", "Ta", "Ta", "Re", "Re", "Re", "Re", "Re", "Re", "Re", "Re", "Re", "Re", "Re", "Re", "Re", "Re", "Re", "Re", "Re", "Re", "Re", "Re", "Re", "Re", "Re", "Re", "Re", "Re", "Re", "Re", "Re", "Re", "Re", "Re", "Re", "Re", "Re", "Re", "Re", "Re", "Re", "Re", "Re", "Re", "Re", "Re", "Re", "Re", "Re", "Re", "Re", "Re", "Re", "Re", "Re", "Re", "Re", "Re"], "positions_angstrom": [[-15.748, 2.229, 5.5], [-12.598, 2.229, 5.5], [-9.448, 2.229, 5.5], [-6.299, 2.229, 5.5], [-3.149, 2.229, 5.5], [-18.897, 2.229, 5.5], [-15.748, 0.002, 5.688], [-12.598, 0.002, 5.688], [-9.448, 0.002, 5.688], [-6.299, 0.002, 5.688], [-3.149, 0.002, 5.688], [-18.897, 0.002, 5.688], [-14.173, 0.002, 7.068], [-11.023, 0.002, 7.068], [-7.874, 0.002, 7.068], [-4.724, 0.002, 7.068], [-1.574, 0.002, 7.068], [-17.323, 0.002, 7.068], [-14.173, 2.229, 6.974], [-11.023, 2.229, 6.974], [-7.874, 2.229, 6.974], [-4.724, 2.229, 6.974], [-1.574, 2.229, 6.974], [-17.322, 2.229, 6.974], [-15.748, 2.227, 8.652], [-12.599, 2.227, 8.652], [-9.449, 2.227, 8.652], [-6.299, 2.227, 8.652], [-3.15, 2.227, 8.652], [0.0, 2.227, 8.652], [-15.748, 0.0, 8.652], [-12.599, 0.0, 8.652], [-9.449, 0.0, 8.652], [-6.299, 0.0, 8.652], [-3.15, 0.0, 8.652], [0.0, 0.0, 8.652], [-14.163, 0.002, 10.218], [-11.04, 0.002, 10.247], [-7.916, 0.003, 10.234], [-4.686, 0.003, 10.233], [-1.56, 0.004, 10.246], [-17.334, 0.003, 10.218], [-14.165, 2.23, 10.186], [-11.011, 2.231, 10.238], [-7.886, 2.231, 10.234], [-4.712, 2.231, 10.235], [-1.586, 2.232, 10.239], [-17.331, 2.231, 10.186], [-15.75, 2.226, 11.771], [-12.601, 2.226, 11.815], [-9.475, 2.227, 11.89], [-6.3, 2.229, 11.855], [-3.126, 2.229, 11.889], [-18.898, 2.228, 11.816], [-15.748, -0.001, 11.761], [-12.59, -0.002, 11.833], [-9.452, 0.0, 11.841], [-6.301, 0.002, 11.725], [-3.151, 0.002, 11.838], [-18.907, 0.001, 11.832], [-14.262, -0.002, 13.307], [-11.173, -0.001, 13.449], [-7.826, 0.0, 13.295], [-4.77, 0.001, 13.295], [-1.425, 0.001, 13.449], [-17.239, -0.001, 13.307], [-14.2, 2.227, 13.262], [-11.078, 2.226, 13.371], [-7.882, 2.227, 13.341], [-4.719, 2.229, 13.342], [-1.527, 2.228, 13.372], [-17.303, 2.228, 13.262], [-4.948, 4.457, 15.264], [-3.548, 6.682, 15.925], [-7.654, 4.455, 15.264], [-6.3, 6.682, 15.889], [-10.347, 4.455, 15.295], [-9.052, 6.683, 15.927], [-12.973, 4.455, 14.896], [-11.756, 6.685, 15.979], [-15.75, 4.449, 14.856], [-14.414, 6.679, 15.897], [-18.524, 4.456, 14.898], [-17.081, 6.68, 15.897], [-21.152, 4.457, 15.292], [-19.742, 6.686, 15.979], [-6.3, 4.498, 17.741], [-4.95, 6.728, 18.204], [-9.007, 4.492, 17.736], [-7.648, 6.728, 18.204], [-11.72, 4.473, 17.587], [-10.366, 6.714, 18.218], [-14.406, 4.451, 17.444], [-13.083, 6.687, 18.216], [-17.092, 4.451, 17.443], [-15.748, 6.673, 18.186], [-19.777, 4.475, 17.584], [-18.412, 6.689, 18.215], [-3.592, 4.493, 17.731], [-21.13, 6.715, 18.216], [-4.951, 3.791, 20.363], [-3.601, 6.018, 20.363], [-7.65, 3.791, 20.363], [-6.3, 6.018, 20.363], [-10.35, 3.791, 20.363], [-9.0, 6.018, 20.363], [-13.05, 3.791, 20.363], [-11.7, 6.018, 20.363], [-15.749, 3.791, 20.363], [-14.4, 6.018, 20.363], [-18.449, 3.791, 20.363], [-17.099, 6.018, 20.363], [-21.149, 3.791, 20.363], [-19.799, 6.018, 20.363], [-6.3, 4.533, 22.588], [-4.951, 6.76, 22.588], [-9.0, 4.533, 22.588], [-7.65, 6.76, 22.588], [-11.7, 4.533, 22.588], [-10.35, 6.76, 22.588], [-14.4, 4.533, 22.588], [-13.05, 6.76, 22.588], [-17.099, 4.533, 22.588], [-15.749, 6.76, 22.588], [-19.799, 4.533, 22.588], [-18.449, 6.76, 22.588], [-3.601, 4.533, 22.588], [-21.149, 6.76, 22.588]]}, "structure_relaxed_by_DFT": {"cell_angstrom": [[0.0, 4.454, 0.0], [-18.898, 0.0, 0.0], [0.0, 0.0, 28.088]], "elements": ["C", "C", "C", "C", "C", "C", "Ta", "Ta", "Ta", "Ta", "Ta", "Ta", "C", "C", "C", "C", "C", "C", "Ta", "Ta", "Ta", "Ta", "Ta", "Ta", "C", "C", "C", "C", "C", "C", "Ta", "Ta", "Ta", "Ta", "Ta", "Ta", "C", "C", "C", "C", "C", "C", "Ta", "Ta", "Ta", "Ta", "Ta", "Ta", "C", "C", "C", "C", "C", "C", "Ta", "Ta", "Ta", "Ta", "Ta", "Ta", "C", "C", "C", "C", "C", "C", "Ta", "Ta", "Ta", "Ta", "Ta", "Ta", "Re", "Re", "Re", "Re", "Re", "Re", "Re", "Re", "Re", "Re", "Re", "Re", "Re", "Re", "Re", "Re", "Re", "Re", "Re", "Re", "Re", "Re", "Re", "Re", "Re", "Re", "Re", "Re", "Re", "Re", "Re", "Re", "Re", "Re", "Re", "Re", "Re", "Re", "Re", "Re", "Re", "Re", "Re", "Re", "Re", "Re", "Re", "Re", "Re", "Re", "Re", "Re", "Re", "Re", "Re", "Re"], "positions_angstrom": [[-15.748, 2.229, 5.5], [-12.598, 2.229, 5.5], [-9.448, 2.229, 5.5], [-6.299, 2.229, 5.5], [-3.149, 2.229, 5.5], [-18.897, 2.229, 5.5], [-15.748, 0.002, 5.688], [-12.598, 0.002, 5.688], [-9.448, 0.002, 5.688], [-6.299, 0.002, 5.688], [-3.149, 0.002, 5.688], [-18.897, 0.002, 5.688], [-14.173, 0.002, 7.068], [-11.023, 0.002, 7.068], [-7.874, 0.002, 7.068], [-4.724, 0.002, 7.068], [-1.574, 0.002, 7.068], [-17.323, 0.002, 7.068], [-14.173, 2.229, 6.974], [-11.023, 2.229, 6.974], [-7.874, 2.229, 6.974], [-4.724, 2.229, 6.974], [-1.574, 2.229, 6.974], [-17.322, 2.229, 6.974], [-15.748, 2.227, 8.652], [-12.599, 2.227, 8.652], [-9.449, 2.227, 8.652], [-6.299, 2.227, 8.652], [-3.15, 2.227, 8.652], [0.0, 2.227, 8.652], [-15.748, 0.0, 8.652], [-12.599, 0.0, 8.652], [-9.449, 0.0, 8.652], [-6.299, 0.0, 8.652], [-3.15, 0.0, 8.652], [0.0, 0.0, 8.652], [-14.165, 0.002, 10.216], [-11.036, 0.001, 10.23], [-7.889, 0.0, 10.233], [-4.708, 0.0, 10.235], [-1.562, 0.001, 10.231], [-17.331, 0.001, 10.215], [-14.166, 2.23, 10.203], [-11.018, 2.229, 10.259], [-7.881, 2.228, 10.274], [-4.719, 2.228, 10.273], [-1.582, 2.228, 10.259], [-17.331, 2.23, 10.203], [-15.748, 2.223, 11.758], [-12.594, 2.228, 11.814], [-9.456, 2.23, 11.864], [-6.3, 2.228, 11.86], [-3.144, 2.229, 11.864], [-18.903, 2.227, 11.814], [-15.748, -0.006, 11.757], [-12.579, -0.0, 11.818], [-9.444, 0.002, 11.822], [-6.299, 0.0, 11.82], [-3.152, 0.002, 11.826], [-18.916, -0.0, 11.817], [-14.246, -0.002, 13.297], [-11.151, 0.006, 13.44], [-7.887, 0.001, 13.316], [-4.712, 0.001, 13.316], [-1.445, 0.006, 13.44], [-17.25, -0.002, 13.297], [-14.201, 2.226, 13.268], [-11.049, 2.234, 13.347], [-7.878, 2.228, 13.352], [-4.722, 2.229, 13.352], [-1.549, 2.234, 13.346], [-17.296, 2.226, 13.268], [-4.946, 4.458, 15.276], [-3.518, 6.693, 15.939], [-7.652, 4.458, 15.275], [-6.299, 6.69, 15.886], [-10.346, 4.464, 15.295], [-9.08, 6.693, 15.939], [-12.976, 4.432, 14.877], [-11.8, 6.687, 15.962], [-15.748, 4.428, 14.8], [-14.431, 6.671, 15.905], [-18.52, 4.432, 14.878], [-17.065, 6.671, 15.904], [-21.15, 4.464, 15.294], [-19.696, 6.687, 15.961], [-6.299, 4.46, 17.84], [-4.946, 6.717, 18.168], [-9.012, 4.452, 17.818], [-7.652, 6.717, 18.168], [-11.729, 4.437, 17.58], [-10.378, 6.696, 18.205], [-14.41, 4.413, 17.449], [-13.081, 6.668, 18.21], [-17.086, 4.413, 17.448], [-15.748, 6.645, 18.192], [-19.767, 4.437, 17.58], [-18.415, 6.668, 18.21], [-3.586, 4.452, 17.816], [-21.118, 6.696, 18.205], [-4.949, 3.774, 20.356], [-3.599, 6.001, 20.356], [-7.649, 3.774, 20.356], [-6.299, 6.001, 20.356], [-10.348, 3.774, 20.356], [-8.999, 6.001, 20.356], [-13.048, 3.774, 20.356], [-11.698, 6.001, 20.356], [-15.748, 3.774, 20.356], [-14.398, 6.001, 20.356], [-18.448, 3.774, 20.356], [-17.098, 6.001, 20.356], [-21.147, 3.774, 20.356], [-19.797, 6.001, 20.356], [-6.299, 4.516, 22.581], [-4.949, 6.743, 22.581], [-8.999, 4.516, 22.581], [-7.649, 6.743, 22.581], [-11.698, 4.516, 22.581], [-10.348, 6.743, 22.581], [-14.398, 4.516, 22.581], [-13.048, 6.743, 22.581], [-17.098, 4.516, 22.581], [-15.748, 6.743, 22.581], [-19.797, 4.516, 22.581], [-18.448, 6.743, 22.581], [-3.599, 4.516, 22.581], [-21.147, 6.743, 22.581]]}, "notes_on_the_results": {"warnings": ["Relaxed from where they part, the two sides would give 6.12 J/m². The work to part is less, since a side lies lower when it's relaxed as it was first made."]}, "run_times": ["search of a film's placings with PET-MAD (128 atoms): 138 s on 16 vCPUs (AMD EPYC).", "r²SCAN+rVV10 relaxation of a slab, 5 runs (56 to 128 atoms): 63 to 604 s each on 16 vCPUs (AMD EPYC, Intel Xeon)."]}